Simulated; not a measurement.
{"formula": "V4MoMn", "space_group": "P4/mmm", "property": "Bader charges", "method": {"name": "r²SCAN, with Bader's analysis of the density", "program": "our DFT code", "known_error": "In our tests on over 100 crystals, our DFT code's and VASP's mean charges of an element differed by 0.01 e in the median, and by about 0.3 e at most, in perchlorates, where our DFT code's match a calculation with all the electrons."}, "notes": ["A Bader charge is not an oxidation state: in a salt it's usually smaller, and in an alloy it also counts how the atoms share the space.", "Our own script averages the atoms' charges, and gives any maximum of the density on a bond between two like atoms of a non-metal or metalloid to those atoms.", "Electrons between the atoms, as in an electride, count as an atom's unless the density has a maximum there.", "The remaining notes are on the crystal's structure and ground state.", "r²SCAN can give a metal moments that are too large, or that the real one lacks, and can choose the wrong order."], "values": {"mean_charges_e": {"V": 0.37, "Mo": -0.76, "Mn": -0.72}, "mean_basin_volumes_Å3": {"V": 12.0, "Mo": 17.6, "Mn": 15.0}}, "structure": {"cell": {"a": 2.986, "c": 9.028}, "sites": [["V", "2g", 0, 0, 0.3391], ["V", "2h", 0.5, 0.5, 0.1701], ["Mo", "1a", 0, 0, 0], ["Mn", "1d", 0.5, 0.5, 0.5]], "relaxed_in": "r²SCAN", "starting_structure": "a calculated one from the Open Quantum Materials Database"}, "ground_state": {"method": "r²SCAN", "program": "our DFT code", "energy_above_hull_meV_per_atom": 28, "magnetic_order": "antiferromagnetic"}, "run_times": {"this_property": ["Our DFT code, r²SCAN single point with Bader charges (12 atoms, 576 k-points, spin-polarised): 58 s on 16 vCPUs (AMD EPYC)."]}}